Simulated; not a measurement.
{"kind": "the pinning of a ferroelectric domain wall by a point defect", "material": "AlN", "phase": "wurtzite (P6₃mc), whose non-polar parent has flat hexagonal layers. That phase is assumed, and needn't be the stable one, nor switch in practice", "condition": "on its own relaxed lattice", "wall": "180° wall on (10-10), the zigzag inversion boundary IDB*", "defect": "O in place of N, with a charge of +1", "site": "at (0.667, 0.333, 0) of the non-polar parent's cell", "method": "Plane-wave PAW DFT at 0 K, with no applied field and no zero-point energy, in our DFT code, whose builds are named with the runs below. The main method is r²SCAN+rVV10, on whose forces the structures were relaxed. The periodic cell has 216 sites and two walls, and is 24 Å long. Its vectors are held at the clean cell's, midway through a step. The defect repeats every 9.3 Å along the wall, one to 93 Å², and every energy is for that area. A uniform background balances its charge, with no correction. Its images make a charged sheet, whose field can attract a wall that is more polarisable than a domain. One wall was put at 4 places, 2.7 Å apart. At each, the defect began on its own site, wherever the switching had carried that, and its diffusion wasn't searched. Deep in a domain the defect lies 7.2 Å or more from either wall. Each time DFT relaxed it, the learned potential PET-MAD then relaxed 11 shaken copies, and DFT tried the lowest other forms that it found, and those from the wall's other places, if any. A wall's stated distance leaves out any slide or lean of under a fifth of a step. At its lowest place, the host's moves and any empty site count from a clean cell whose wall lies only about there, which can shift them by 0.1 Å or more. A climbing elastic band joins each place to the next. It began on the clean wall's path, and on another too where PET-MAD found a lower one from other orders of the moving rows. The wall was held flat, so that all the rows of atoms in one plane reverse together, and PET-MAD proposed the band's steps. A wall that moves row by row meets lower barriers. The values in r²SCAN, PBEsol, LDA and HSE06 are single points on the main method's structures, stretched to each one's own lattice, which tend to agree better than separate relaxations would. Our DFT code's energies are on a shifted 2×2×1 k-mesh, at a cutoff of 540 eV (510 in HSE06). Its search for lower electronic states was on for each of those points, which were closed shells, without spin.", "numerical_checks": "For 55 cases in AlN, GaN and ZnO, a cell of 1.5 or 2 times the area, with longer columns, changed 54 bindings by 0.012 eV on average (7% of their mean size, and 0.15 eV at most, though some under 0.04 eV rose by half or more), and one by 0.22 eV, or 46% (GaN's N vacancy with a charge of +3, which took another form in the wider cell). But the barrier through the defect, less the clean wall's, fell in 46 of the 47 that have one, on average by about 100% of its mean size, and in nine enough to change its sign. For three defects in PbTiO₃, at 2.25 times the area, those two changes were 27% and 87%. For six at HfO₂'s Pbca wall, at twice the area, they were 7% and 104%, and for a charged vacancy the second changed sign. At another of HfO₂'s (010) walls three bindings fell by 8 to 38%, most for a charged vacancy that had held the wall partway through a step. So barriers, and such bindings, hold only for the cell that is named. Other walls of fluorites, and the niobates, hadn't been compared so. In 16 cases VASP's bindings on the same structures differed by 4% on average. Three times as many shaken copies changed none of 15 defects in AlN, HfO₂ and PbTiO₃ by over 1 meV, but shakes can miss a lower form altogether. Only fluorites can have had such starts, and the method says if they did. ", "series": ["The 180° wall on (10-10), the zigzag inversion boundary IDB*, in AlN, on its own relaxed lattice, with a defect at (0.667, 0.333, 0) of the non-polar parent's cell, in a supercell of 216 sites, changing the defect", "The 180° wall on (10-10), the zigzag inversion boundary IDB*, in AlN, with O in place of N, with a charge of +1, at (0.667, 0.333, 0) of the non-polar parent's cell, changing the biaxial strain", "The 180° wall on (10-10), the zigzag inversion boundary IDB*, in AlN, with O in place of N, with a charge of +1, at (0.667, 0.333, 0) of the non-polar parent's cell, changing the cell's width"], "lab_check": "No measured barrier or binding energy was found, nor any directly measured wall energy, so those are unchecked. The main method met five of six marks on walls' structure and gap, which were set beforehand. At GaN's (10-10) wall one domain's Ga layers lie 7.5 pm along c from the other's N layers, against a measured 8 ± 1 (7% less), and the wall expands by 4.7 pm, against 0 ± 4, which is the miss (1.7% of the planes' spacing; Labat et al., doi:10.1021/acsnano.5b03857). That plane is lower than (11-20), as is seen. The gap there is unchanged within 0.4%, where luminescence suggests a fall of 0.55% (arXiv:1607.04036). That met its mark only barely, so small changes of a gap shouldn't be trusted. In GaN with 31% Sc, the steps between facing columns are 2% larger for the metals, and 15% smaller for N, than those imaged in a film that its authors modelled at that share (arXiv:2312.08645).", "frame": "The wall lies in the xy plane, with the domain A above it and B below, and a step moves it upwards, so that B grows. From the non-polar parent, A's cations are shifted against its anions towards +x, and B's towards −x, and at a 90° wall both towards +z as well. A row is a line of atoms along x.", "meanings": "The binding energy is how far the lowest of the wall's places lies below the defect deep in the domain that it prefers. It's about zero or negative for a defect that repels the wall. The highest climb is the largest rise from any place to a later one as the wall passes, where steps beyond those calculated are taken to have the clean barrier.", "binding_energy_eV": {"r²SCAN+rVV10": 0.135, "r²SCAN": 0.135, "PBEsol": 0.131, "LDA": 0.133, "HSE06": 0.139}, "energy_deep_in_B_less_that_deep_in_A_eV": {"r²SCAN+rVV10": 0.0, "r²SCAN": 0.0, "PBEsol": 0.0, "LDA": 0.0, "HSE06": 0.0}, "clean_wall's_barrier_eV": {"r²SCAN+rVV10": 3.109, "r²SCAN": 3.11, "PBEsol": 2.868, "LDA": 2.976, "HSE06": 3.071}, "barrier_of_the_step_through_the_defect_upwards_and_downwards_eV": {"r²SCAN+rVV10": [2.913, 3.127], "r²SCAN": [2.919, 3.133], "PBEsol": [2.676, 2.877], "LDA": [2.775, 2.978], "HSE06": [2.879, 3.095]}, "highest_climb_to_pass_the_defect_upwards_and_downwards_eV": {"r²SCAN+rVV10": [3.281, 3.246], "r²SCAN": [3.283, 3.248], "PBEsol": [3.027, 3.002], "LDA": [3.134, 3.111], "HSE06": [3.244, 3.213]}, "agreement": "The methods agree on the sign of the defect's binding energy to the wall, and span 6% of the largest value. The methods agree on the sign of the barrier of the step through the defect, as the mean of its two directions, less the clean wall's, and span 16% of the largest value. The methods agree on the sign of the highest climb to pass the defect, in the harder direction, less the clean wall's barrier, and span 9% of the largest value.", "as_the_wall_passes": {"states": ["defect deep in A", "wall 4.5 Å below the defect", "top of band 1", "wall 1.8 Å below the defect", "top of band 2", "wall 0.9 Å above the defect", "top of band 3", "wall 3.6 Å above the defect", "defect deep in B"], "energies_eV": {"r²SCAN+rVV10": [0.0, 0.013, 3.111, 0.079, 2.992, -0.135, 3.146, -0.036, 0.0], "r²SCAN": [0.0, 0.013, 3.112, 0.079, 2.998, -0.135, 3.148, -0.036, 0.0], "PBEsol": [0.0, 0.012, 2.871, 0.069, 2.745, -0.132, 2.895, -0.032, 0.0], "LDA": [0.0, 0.012, 2.978, 0.071, 2.845, -0.133, 3.001, -0.032, 0.0], "HSE06": [0.0, 0.013, 3.073, 0.076, 2.955, -0.139, 3.105, -0.035, 0.0]}}, "in_r²SCAN+rVV10": {"clean_wall_energy_mJ_per_m2": 257, "single_domain": {"lattice_Å": {"a": 3.104, "c": 4.973}, "change_of_polarisation_as_the_wall_passes_by_Berry_phases_µC_per_cm2": 269.7}, "deep_in_A": {"O in place of N": {"distances_to_the_nearest_counter_ions_Å": [1.95, 1.95, 1.95, 1.97, 3.11], "Bader_charge": -1.8}, "furthest_move_of_a_host_atom": "Al, by 0.07 Å"}, "deep_in_B": {"O in place of N": {"distances_to_the_nearest_counter_ions_Å": [1.95, 1.95, 1.95, 1.97, 3.11], "Bader_charge": -1.8}, "furthest_move_of_a_host_atom": "Al, by 0.07 Å"}, "at_the_lowest_of_the_wall's_places": {"O in place of N": {"distances_to_the_nearest_counter_ions_Å": [1.92, 1.92, 1.94, 2.02, 3.11], "Bader_charge": -1.79}, "furthest_move_of_a_host_atom": "Al, by 0.12 Å"}}, "from_the_last_filled_level_to_the_first_empty_one_on_the_k-mesh_deep_in_A_deep_in_B_and_at_the_lowest_place_eV": {"about": "The charged sheet bends the bands across this cell, which can narrow these by 1 eV or more, and in a squat cell its images can widen them. So they're neither the crystal's gap nor a lone defect's level.", "r²SCAN+rVV10": [5.05, 5.05, 5.0], "HSE06": [5.8, 5.8, 5.77], "with_the_walls_and_no_defect": {"r²SCAN+rVV10": 5.5, "HSE06": 6.26}}, "structure_in_r²SCAN+rVV10": {"about": "The atoms within 3.9 Å of the defect at the lowest of the wall's places, in Å from it.", "atoms": ["O 0.000 0.000 0.000", "Al -0.611 -1.593 -0.882", "Al -0.611 1.593 -0.882", "Al 0.094 0.000 1.938", "Al 2.017 0.000 0.016", "N 1.974 0.000 1.862", "N -2.475 -1.535 -0.852", "N -2.475 1.535 -0.852", "N 2.468 -1.552 -0.863", "N 2.468 1.552 -0.863", "N -0.006 1.540 -2.639", "N -0.006 -1.540 -2.639", "N -0.016 3.091 0.015", "N -0.016 -3.091 0.015", "Al -3.115 0.000 0.003", "N -0.510 -1.547 2.735", "N -0.509 1.547 2.735", "N -2.974 0.000 1.869", "Al -0.601 0.000 -3.563", "Al 1.892 -1.551 -2.673", "Al 1.892 1.551 -2.673", "Al 0.080 -3.110 1.897", "Al 0.080 3.111 1.897", "Al 1.908 -3.111 0.010", "Al 1.908 3.112 0.010"]}, "run_times": ["r²SCAN+rVV10 relaxation of the unit cell in our DFT code, with starts or steps proposed by the learned potential PET-MAD, and its Berry phases (4 atoms): 26 s on 8 vCPUs (AMD EPYC).", "r²SCAN+rVV10 relaxations and elastic bands of a clean wall in our DFT code, with starts or steps proposed by the learned potential PET-MAD (36 atoms): 259 s on 8 vCPUs (AMD EPYC).", "r²SCAN+rVV10 single points in our DFT code, with a search for lower electronic states, 3 runs (36 to 216 atoms): 39 to 744 s each on 8 vCPUs (AMD EPYC).", "r²SCAN+rVV10 relaxations and elastic bands of the clean wall in the defect's cell, in our DFT code, with starts or steps proposed by the learned potential PET-MAD (216 atoms): 1,138 s on 16 vCPUs (AMD EPYC).", "r²SCAN+rVV10 relaxations of the defect with the wall at one place, in our DFT code, with starts or steps proposed by the learned potential PET-MAD, 6 runs (216 atoms): 114 to 161 s each on 8 vCPUs (AMD EPYC).", "r²SCAN+rVV10 relaxations in our DFT code, where the defect's forms at the wall's places differed, from each other's: 5 s on 8 vCPUs (AMD EPYC).", "r²SCAN+rVV10 elastic bands of one step of the wall, in our DFT code, with starts or steps proposed by the learned potential PET-MAD, 3 runs (216 atoms): 865 to 1,143 s each on 8 vCPUs (AMD EPYC).", "r²SCAN relaxation of the unit cell in our DFT code, with starts or steps proposed by the learned potential PET-MAD, and its Berry phases (4 atoms): 22 s on 8 vCPUs (AMD EPYC).", "r²SCAN single points in our DFT code, with a search for lower electronic states, 2 runs (216 atoms): 166 to 308 s each on 8 vCPUs (AMD EPYC).", "PBEsol relaxation of the unit cell in our DFT code, with starts or steps proposed by the learned potential PET-MAD, and its Berry phases (4 atoms): 20 s on 8 vCPUs (AMD EPYC).", "PBEsol single points in our DFT code, with a search for lower electronic states, 2 runs (216 atoms): 149 to 249 s each on 8 vCPUs (AMD EPYC).", "LDA relaxation of the unit cell in our DFT code, with starts or steps proposed by the learned potential PET-MAD, and its Berry phases (4 atoms): 17 s on 8 vCPUs (AMD EPYC).", "LDA single points in our DFT code, with a search for lower electronic states, 2 runs (216 atoms): 111 to 298 s each on 8 vCPUs (AMD EPYC).", "HSE06 relaxation of the unit cell in our DFT code, with starts or steps proposed by the learned potential PET-MAD (4 atoms): 19 s on 8 vCPUs (AMD EPYC).", "HSE06 single points in our DFT code, with a search for lower electronic states, 2 runs (216 atoms): 57 to 108 s each on one H200."]}